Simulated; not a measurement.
{"formula": "Sc3Ru3GeSi2", "space_group": "P-62m", "property": "Mössbauer parameters", "of": {"nucleus": "99Ru"}, "method": {"name": "r²SCAN", "program": "dft", "known_error": "In our tests its isomer shifts missed 11 measured ones by 0.06 mm/s on average, of a range of 1.9."}, "notes": ["The parameters are for atoms at rest. Velocities are for the γ ray of 89.4 keV. The coupling is eQVzz, for the excited level's tabulated quadrupole moment Q of +231 mb (Stone, IAEA, INDC(NDS)-0833, 2021).", "The isomer shift is against Ru metal, from the density at the nucleus by a straight line that is fitted to the measured shifts of 11 sites. Four of those are complex ions, which we calculated in salts of our own choice. We haven't compared this nucleus's calculated couplings with measured ones."], "structure": {"cell": {"a": 6.888, "c": 3.443}, "sites": [["Sc", "3f", 0.404, 0, 0], ["Ru", "3g", 0.7425, 0, 0.5], ["Ge", "1a", 0, 0, 0], ["Si", "2d", "1/3", "2/3", 0.5]], "relaxed_in": "r²SCAN", "starting_structure": "a calculated one from the Open Quantum Materials Database"}, "values": {"sites": {"Ru": {"isomer_shift_mm_per_s": -0.34, "quadrupole_coupling_mm_per_s": 0.72, "Vzz_1e21_V_per_m2": 9.34, "asymmetry": 0.43, "Vzz_axis": "along c"}}}, "ground_state": {"method": "r²SCAN", "program": "dft", "energy_above_hull_meV_per_atom": 97, "magnetic_order": "none"}, "notes_on_the_results": {"notes": ["By Löwdin's projections, Ru's d orbitals hold 7.46 electrons, and dxy + dx²−y² − (dxz + dyz)/2 − dz² is +0.02, with z along the axis of Vzz. These counts move charge from anions to cations, so they compare only between sites with like neighbours, and to about 0.03 electron. A positive imbalance makes Vzz more positive, but uneven p orbitals, which aren't counted, often outweigh it."]}, "run_times": {"this_property": ["r²SCAN single point with electric field gradients (9 atoms, 3,456 k-points): 10 s on 16 vCPUs (AMD EPYC).", "r²SCAN single point with electric field gradients (9 atoms, 1,900 k-points): 48 s on 4 vCPUs (Intel Xeon).", "r²SCAN single point (9 atoms, 686 k-points): 46 s on 4 vCPUs (Intel Xeon).", "Together these used 8.9 vCPU-minutes."]}}